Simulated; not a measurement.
{"formula": "KH", "space_group": "Fm-3m", "property": "relaxed structure and ground state", "method": {"name": "RPBE", "program": "dft", "in_general": "The crystal is relaxed with density functional theory in a plane-wave PAW code, using RPBE, a GGA functional, with spin. DFT starts from a learned potential's guess (PET-MAD or PET-OMat) where that lies near the starting structure, and from the starting structure too where the guess goes far. A few collinear magnetic orders are tried wherever a moment survives, and the relaxation keeps the starting symmetry unless such an order lowers it. All this is at 0 K, for perfectly ordered crystals, without zero-point energy, spin–orbit coupling, a Hubbard U or long-range dispersion forces."}, "values": {"volume_Å3_per_atom": 25.02, "density_g_per_cm3": 1.33, "formation_energy_eV_per_atom": -0.152, "band_gap_eV": 3.65, "least_direct_gap_eV": 3.65, "magnetic_order": "none"}, "structure": {"cell": {"a": 5.849}, "sites": [["K", "4a", 0, 0, 0], ["H", "4b", 0.5, 0.5, 0.5]], "relaxed_in": "RPBE", "starting_structure": "a measured one from the Crystallography Open Database", "before_relaxation": {"space_group": "Fm-3m", "cell": {"a": 5.7}, "sites": [["K", "4a", 0, 0, 0], ["H", "4b", 0.5, 0.5, 0.5]]}}, "measured": ["Measured at an unlisted temperature: a = 5.700 Å (Wyckoff, Crystal Structures, volume 1, 1963; COD 9008653). The relaxed volume is 8.1% larger."], "notes_on_the_results": {"notes": ["Relaxed KH: space group Fm-3m, 2 atoms in the primitive cell, 25.02 Å³ per atom, 1.33 g/cm³", "Neighbours: K has 6 H at 2.92 Å [KH₆ octahedron]. H has 6 K at 2.92 Å.", "Formation energy: −0.152 eV per atom, from bcc K (space group Im-3m) and H₂ molecules.", "Magnetism: no moments survive from a start with parallel spins.", "Band gap (RPBE): 3.65 eV, direct, at L."]}, "run_times": {"this_calculation": ["RPBE single point (2 atoms, 6×6×6 k-mesh, spin-polarised): 3 s on 4 vCPUs (AMD EPYC).", "RPBE relaxation, 2 runs (2 atoms): 3 s (6×6×6 k-mesh, 5 steps) and 3 s (9×9×9 k-mesh, 2 steps) on 4 vCPUs (AMD EPYC).", "RPBE single point with band energies, 2 runs (2 atoms, 6×6×6 k-mesh): 2 s (bands at 47 k-points) and 2 s (bands at 3 k-points) on 4 vCPUs (AMD EPYC).", "Together these used 52 vCPU-seconds."]}}